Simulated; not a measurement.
{"formula": "SrZnSi", "space_group": "P6_3/mmc", "property": "surface energy and work function", "of": {"face": "(1 0 -1 2)", "termination": "ZnSi, with 2 Sr at 0.48 Å beneath it as cut"}, "method": {"name": "r²SCAN on a slab", "program": "dft", "known_error": "In our r²SCAN tests, work functions were 0.2 eV too low on average and up to 0.7 (37 faces of 16 crystals), and five elements' mean surface energies within 21% of measurement; compounds' are untested."}, "notes": ["Those differ slightly, which adds to the error of any difference between the runs, and can by itself fail a check.", "The surface stress is rough: in our test on one face of a metal, it went from 0.8 to 1.9 N/m with the mesh and the thickness.", "The cut breaks 12.0 Sr–Si (3.35 Å), 12.0 Sr–Zn (3.35 Å) and 4.0 Zn–Si (2.47 Å) bonds per nm², for the two new faces together.", "The slab is bare and stoichiometric. A learned potential (PET-OMat) chose its cut and starting positions, from which r²SCAN relaxed it. A reconstruction may have been missed, and no other thickness was tried."], "caution": "The crystal's structure or ground state is in some doubt; see the notes after the results.", "structure": {"cell": {"a": 4.274, "c": 9.037}, "sites": [["Sr", "2a", 0, 0, 0], ["Zn", "2c", "1/3", "2/3", 0.25], ["Si", "2d", "1/3", "2/3", 0.75]], "relaxed_in": "r²SCAN", "starting_structure": "a calculated one from the Materials Project", "slab": {"atoms": 30, "thickness_A": 14.3, "surface_cell": {"a": 4.27, "b": 11.68, "gamma": 90.0}}}, "values": {"surface_energy_J_per_m2": 0.93, "work_function_eV": 3.4, "tensile_surface_stress_averaged_over_directions_N_per_m": 0.2, "outer_atoms_move_out_from_slab_middle_A": {"Si": -0.17, "Zn": -0.22}}, "ground_state": {"method": "r²SCAN", "program": "dft", "energy_above_hull_meV_per_atom": 0, "magnetic_order": "none"}, "notes_on_the_results": {"notes": ["The remaining notes are on the crystal's structure and ground state.", "Learned potentials relaxed some other structures of this formula and put them higher, and DFT didn't calculate them, so one may still be lower."]}, "run_times": {"this_property": ["The learned potential PET-OMat, first guess at the structure, which DFT may not use (6 atoms): 8 s on 4 vCPUs (Intel Xeon).", "The learned potential PET-OMat, screening and relaxations of candidate slabs, 3 runs (at most 112 atoms): from 33 s (1 face) to 3.8 min (13 faces) on 16 vCPUs (Intel Xeon), summing to 4.9 min.", "r²SCAN relaxation in a fixed cell, 4 runs (cell with vacuum): from 27 s (24 atoms, 45 k-points, 4 steps) to 1.8 min (60 atoms, 18 k-points, 5 steps) on 16 vCPUs (AMD EPYC), summing to 5.1 min.", "r²SCAN single point, 5 runs: from 25 s (12 atoms, 832 k-points) to 2.3 min (30 atoms, 78 k-points, cell with vacuum) on 16 vCPUs (AMD EPYC), summing to 5.6 min.", "r²SCAN single point, 2 runs (6 atoms): 67 s (1,495 k-points) and 69 s (1,482 k-points) on 4 vCPUs (AMD EPYC).", "r²SCAN single point (24 atoms, 104 k-points, cell with vacuum): 47 s on 16 vCPUs (AMD EPYC).", "Together these used 4.5 vCPU-hours.", "These runs were for 4 cuts of its faces together."]}}